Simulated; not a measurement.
{"formula": "Ge", "space_group": "P6_3/mmc", "property": "point defect", "of": {"defect": "C on Ge's site", "site": ["Ge", "4e", 0, 0, 0.0932]}, "method": {"name": "r²SCAN supercell at one k-point, searched from several starting structures in PBEsol, corrected for its size, and set against HSE06's band edges", "program": "VASP 6.6.1, with our DFT code for the band edges and the permittivity, and pydefect 0.10.1 for the correction", "known_error": "This sort of defect wasn't checked systematically, but donors' levels deeper than 0.1 eV were 0.4 eV from measured ones on average, and anion vacancies' 0.6 eV; formation energies were 0.5 eV off for Schottky and Frenkel pairs, nearly all in halides, and a like calculation of neutral oxygen vacancies was 0.8 eV off."}, "notes": ["Only the nearest neighbours are listed, so longer bonds may be left out."], "caution": "Some of these results are doubtful; see the notes after them.", "values": {"host_band_gap_eV": 0.57, "stable_charges": [0], "transition_levels": [], "formation_energy_with_fermi_level_at_valence_band_top_eV": {"0": 2.39}, "formation_energy_with_fermi_level_in_mid_gap_eV": 2.39, "growth_for_these_energies": {"favours_the_defect": "most", "chemical_potentials_from_elements_at_0_K_eV": {"C": 0.0, "Ge": 0.0}, "in_equilibrium_with": ["the phases into which the crystal would decompose, in its place", "elemental C", "elemental Ge"]}}, "structure": {"cell": {"a": 4.004, "c": 13.144}, "sites": [["Ge", "4e", 0, 0, 0.0932], ["Ge", "4f", "1/3", "2/3", 0.1559]], "relaxed_in": "r²SCAN", "starting_structure": "a calculated one from the Materials Project"}, "ground_state": {"method": "r²SCAN", "program": "our DFT code", "energy_above_hull_meV_per_atom": 8, "magnetic_order": "none"}, "notes_on_the_results": {"notes": ["Charges from +2 to −2 were calculated, in a supercell of 56 atoms whose images lie 10.6 Å apart. There, at one mean-value k-point, away from Γ, VASP relaxed 14 defect structures with PBEsol, and then, with r²SCAN, the best at each charge that the defect held. A relaxation stops, often at its first step in the second functional, once it is predicted to gain under 4 meV more in the first or 8 meV in the second, and that gain is counted. One that runs out of steps may have up to 50 meV left. The size correction (after Kumagai and Oba) uses a static permittivity of 14.6 to 15.7 by axis, from our DFT code's perturbation theory with r²SCAN. That functional gives this crystal a direct gap of only 0.27 eV, so the permittivity is a rough one, from a coarse k-mesh that avoids the points of high symmetry. Of two sites it is on the one that is lowest at a charge of 0, by 0.03 eV in PBEsol. Its other charges were started only there, and on another site its levels may differ.", "Aligned by the mean electrostatic potential, HSE06's valence-band top lies 0.11 eV below r²SCAN's, and its conduction-band bottom 0.17 eV above r²SCAN's, whose gap is 0.28 eV with the supercell's settings. Unless it is said below, a deep level stays put while those edges move, so its depth changes by that edge's shift.", "The defect is neutral at every Fermi level, with no level in the gap.", "At a charge of 0, it has 4 Ge at 2.07 to 2.12 Å, where Ge had 4 Ge at 2.45 Å.", "These energies put the crystal 8 meV per atom above its competing phases of other formulas, which is within the functional's error, so it is taken as level with them, which narrows the chemical potentials' range or fixes them.", "The remaining notes are on the crystal's structure and ground state.", "Another structure of this formula, a measured one (COD 9011999) in space group Fd-3m, lies 7 meV per atom below the crystal.", "In r²SCAN, a gap as narrow as this crystal's is often half the real one, or less."]}, "run_times": {"this_property": ["Our DFT code, r²SCAN single point (8 atoms, 72 k-points): 5 s on 4 vCPUs (AMD EPYC).", "Our DFT code, HSE06 single point with band energies, 2 runs (8 atoms, 98 k-points): 35 s (bands at 1 k-point) and 49 s (bands at 3 k-points) on 16 vCPUs (AMD EPYC).", "Our DFT code, r²SCAN single point with band energies (8 atoms, 147 k-points, bands at 4 k-points): 6 s on 4 vCPUs (AMD EPYC).", "Our DFT code, r²SCAN DFPT permittivity and Born charges with their ground state (8 atoms, 72 k-points): 4.7 min on 4 vCPUs (AMD EPYC).", "Our DFT code, r²SCAN DFPT Γ-point phonons with their ground state (8 atoms, 72 k-points): 3.4 min on 16 vCPUs (AMD EPYC).", "pydefect, finite-size charge corrections, 11 runs: 2 to 3 s each on 4 vCPUs, summing to 31 s.", "Its runs, timed or not, include those on the perfect crystal, and any on an element, but not those behind its hull of competing phases."]}}